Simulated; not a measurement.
{"material": "amorphous La₀.₇Sc₀.₃O₁.₀₉N₀.₂₇ on 4H-SiC", "family": "amorphous insulators on GaN and silicon carbide", "design": {"channel": "4H-SiC", "host": "La", "guest": "Sc", "share": 0.3, "nitrogen": 0.2}, "what": "one periodic stack of amorphous La₀.₇Sc₀.₃O₁.₀₉N₀.₂₇ and 4H-SiC(0001), with two interfaces", "formula": "La27Sc12C120H24N13O51Si120", "method": "Quenched from the melt with the learned potential PET-MAD, and partly relaxed in r²SCAN with the channel's inner planes held. The barriers use this stack's line-up, HSE06 edges for the channel, and dielectric-dependent PBE0 edges for the vibrating glass. The channel is two mirrored halves, whose backs are capped with hydrogen and face each other across a gap.", "check_against_measurements": {"summary": "Barriers for holes were compared with 18 photoemission values from three groups, mostly of simple oxides on GaN. A change of insulator within one group's values was 0.63 eV off, against 1.03 eV for predicting no change, but among the metal oxides alone it was hardly better than predicting no change. Barriers for electrons failed the same check (1.6 eV off, no better than no change), and oxynitrides, the interface's own dipole and the other properties are unchecked.", "properties": {"barrier for holes": {"bar": "missed, with an error in a change of 0.63 eV, where 0.5 was allowed and predicting no change gives 1.03", "least_change_taken_as_resolved": "0.65 eV"}}, "failed": {"barrier for electrons": "an error in a change of 1.63 eV, against a bar of 0.50 and 1.60 for predicting no change"}}, "known_limit": "Against 12 measured cases on GaN and SiC, ten of this method's conduction edges were within about 0.8 eV, as often high as low. MgO's was about 3 eV too low, and that of an oxide of Al and Ti 1.5 eV too high. So a change in the barrier for electrons between insulators was no better than predicting none.", "caveats": ["By our own rule, a cell is partly crystallised if its cations' strongest Bragg peak is over half a perfect crystal's. Glassy ones have 0.15 to 0.4 of it, and some lie between.", "The hybrid's gaps of these glasses can miss those of real films by about 2 eV either way. Silica's is 9.9 eV against a measured 8.9 (Afanas'ev and Stesmans, 2000), and MgO's barriers on GaN are 2.3 eV for holes and 0.1 for electrons, against a measured 1.2 and 2.8 (Supardan and colleagues, 2019)."], "quench_ps": 13.8, "partly_crystallised": false, "strongest_bragg_peak_of_the_cations": 0.453, "barriers_ev": {"electrons": -0.356, "holes": 1.022}, "r2scan_gap_at_one_k_point_ev": 1.456, "largest_force_left_ev_angstrom": 0.43, "structure_from_learned_potential": {"lattice_angstrom": [[9.228, 5.328, 0.0], [-9.228, 5.328, 0.0], [0.0, 0.0, 47.274]], "sites_fractional": [["Si", 0.002, 0.5001, 0.5836], ["Si", 0.1681, 0.835, 0.5788], ["Si", 0.9997, 0.0107, 0.5792], ["Si", 0.1758, 0.3374, 0.5797], ["Si", 0.3386, 0.6692, 0.5827], ["Si", 0.3306, 0.1635, 0.5798], ["Si", 0.4987, 0.4955, 0.5798], ["Si", 0.6651, 0.8357, 0.5799], ["Si", 0.4967, 0.9985, 0.5799], ["Si", 0.6601, 0.3278, 0.5792], ["Si", 0.8335, 0.6715, 0.5793], ["Si", 0.8316, 0.1674, 0.5784], ["C", 0.1667, 0.6653, 0.568], ["C", 0.3328, 0.9998, 0.5659], ["C", 0.1687, 0.1693, 0.5658], ["C", 0.3376, 0.5037, 0.5666], ["C", 0.4996, 0.8344, 0.5664], ["C", 0.4977, 0.3306, 0.5659], ["C", 0.6651, 0.6669, 0.5672], ["C", 0.8308, 0.0012, 0.5658], ["C", 0.6647, 0.1658, 0.5661], ["C", 0.8327, 0.4999, 0.5687], ["C", 0.0, 0.8383, 0.5668], ["C", 0.0026, 0.3352, 0.5677], ["Si", 0.1667, 0.6657, 0.5274], ["Si", 0.3333, 0.9998, 0.5263], ["Si", 0.1672, 0.1672, 0.5262], ["Si", 0.3342, 0.501, 0.5268], ["Si", 0.4994, 0.8331, 0.5268], ["Si", 0.4993, 0.3328, 0.5262], ["Si", 0.6659, 0.6666, 0.5267], ["Si", 0.8326, 0.0001, 0.5261], ["Si", 0.666, 0.1662, 0.5262], ["Si", 0.8338, 0.5001, 0.5272], ["Si", 1.0, 0.8343, 0.5265], ["Si", 0.0009, 0.3344, 0.527], ["C", 0.1667, 0.5, 0.5132], ["C", 0.3333, 0.8333, 0.5132], ["C", 0.1667, 1.0, 0.5132], ["C", 0.3333, 0.3333, 0.5132], ["C", 0.5, 0.6667, 0.5132], ["C", 0.5, 0.1667, 0.5132], ["C", 0.6667, 0.5, 0.5132], ["C", 0.8333, 0.8333, 0.5132], ["C", 0.6667, 1.0, 0.5132], ["C", 0.8333, 0.3333, 0.5132], ["C", 0.0, 0.6667, 0.5132], ["C", 0.0, 0.1667, 0.5132], ["Si", 0.1667, 0.5, 0.4732], ["Si", 0.3333, 0.8333, 0.4732], ["Si", 0.1667, 1.0, 0.4732], ["Si", 0.3333, 0.3333, 0.4732], ["Si", 0.5, 0.6667, 0.4732], ["Si", 0.5, 0.1667, 0.4732], ["Si", 0.6667, 0.5, 0.4732], ["Si", 0.8333, 0.8333, 0.4732], ["Si", 0.6667, 1.0, 0.4732], ["Si", 0.8333, 0.3333, 0.4732], ["Si", 0.0, 0.6667, 0.4732], ["Si", 0.0, 0.1667, 0.4732], ["C", 0.1667, 0.6667, 0.4598], ["C", 0.3333, 0.0, 0.4598], ["C", 0.1667, 0.1667, 0.4598], ["C", 0.3333, 0.5, 0.4598], ["C", 0.5, 0.8333, 0.4598], ["C", 0.5, 0.3333, 0.4598], ["C", 0.6667, 0.6667, 0.4598], ["C", 0.8333, 0.0, 0.4598], ["C", 0.6667, 0.1667, 0.4598], ["C", 0.8333, 0.5, 0.4598], ["C", 0.0, 0.8333, 0.4598], ["C", 0.0, 0.3333, 0.4598], ["Si", 0.1667, 0.6667, 0.4199], ["Si", 0.3333, 0.0, 0.4199], ["Si", 0.1667, 0.1667, 0.4199], ["Si", 0.3333, 0.5, 0.4199], ["Si", 0.5, 0.8333, 0.4199], ["Si", 0.5, 0.3333, 0.4199], ["Si", 0.6667, 0.6667, 0.4199], ["Si", 0.8333, 0.0, 0.4199], ["Si", 0.6667, 0.1667, 0.4199], ["Si", 0.8333, 0.5, 0.4199], ["Si", 0.0, 0.8333, 0.4199], ["Si", 0.0, 0.3333, 0.4199], ["C", 1.0, 0.5, 0.4067], ["C", 0.1667, 0.8333, 0.4067], ["C", 0.0, 0.0, 0.4067], ["C", 0.1667, 0.3333, 0.4067], ["C", 0.3333, 0.6667, 0.4067], ["C", 0.3333, 0.1667, 0.4067], ["C", 0.5, 0.5, 0.4067], ["C", 0.6667, 0.8333, 0.4067], ["C", 0.5, 1.0, 0.4067], ["C", 0.6667, 0.3333, 0.4067], ["C", 0.8333, 0.6667, 0.4067], ["C", 0.8333, 0.1667, 0.4067], ["Si", 1.0, 0.5, 0.3666], ["Si", 0.1667, 0.8333, 0.3666], ["Si", 0.0, 0.0, 0.3666], ["Si", 0.1667, 0.3333, 0.3666], ["Si", 0.3333, 0.6667, 0.3666], ["Si", 0.3333, 0.1667, 0.3666], ["Si", 0.5, 0.5, 0.3666], ["Si", 0.6667, 0.8333, 0.3666], ["Si", 0.5, 1.0, 0.3666], ["Si", 0.6667, 0.3333, 0.3666], ["Si", 0.8333, 0.6667, 0.3666], ["Si", 0.8333, 0.1667, 0.3666], ["C", 0.1667, 0.6667, 0.3533], ["C", 0.3333, 0.0, 0.3533], ["C", 0.1667, 0.1667, 0.3533], ["C", 0.3333, 0.5, 0.3533], ["C", 0.5, 0.8333, 0.3533], ["C", 0.5, 0.3333, 0.3533], ["C", 0.6667, 0.6667, 0.3533], ["C", 0.8333, 0.0, 0.3533], ["C", 0.6667, 0.1667, 0.3533], ["C", 0.8333, 0.5, 0.3533], ["C", 0.0, 0.8333, 0.3533], ["C", 0.0, 0.3333, 0.3533], ["H", 0.1667, 0.6667, 0.3307], ["H", 0.3333, 0.0, 0.3307], ["H", 0.1667, 0.1667, 0.3307], ["H", 0.3333, 0.5, 0.3307], ["H", 0.5, 0.8333, 0.3307], ["H", 0.5, 0.3333, 0.3307], ["H", 0.6667, 0.6667, 0.3307], ["H", 0.8333, 0.0, 0.3307], ["H", 0.6667, 0.1667, 0.3307], ["H", 0.8333, 0.5, 0.3307], ["H", 0.0, 0.8333, 0.3307], ["H", 0.0, 0.3333, 0.3307], ["Si", 0.998, 0.4948, 0.0014], ["Si", 0.1712, 0.842, 0.9972], ["Si", 0.0004, 0.0012, 0.9984], ["Si", 0.1648, 0.3309, 0.0008], ["Si", 0.3304, 0.6648, 0.9982], ["Si", 0.3383, 0.1723, 0.9999], ["Si", 0.5081, 0.5058, 0.9996], ["Si", 0.6658, 0.8348, 0.9992], ["Si", 0.504, 0.0105, 0.9973], ["Si", 0.6734, 0.3421, 0.0002], ["Si", 0.8414, 0.6697, 0.0004], ["Si", 0.8342, 0.1688, 0.005], ["C", 0.1663, 0.6683, 0.0121], ["C", 0.3374, 0.0051, 0.0127], ["C", 0.1673, 0.166, 0.013], ["C", 0.3353, 0.5004, 0.0124], ["C", 0.4986, 0.8361, 0.0115], ["C", 0.5043, 0.3382, 0.0135], ["C", 0.6721, 0.6715, 0.0131], ["C", 0.8336, 0.9995, 0.0132], ["C", 0.6687, 0.1719, 0.0137], ["C", 0.8368, 0.5031, 0.0146], ["C", 0.0041, 0.8386, 0.0129], ["C", 0.0023, 0.3327, 0.0155], ["Si", 0.167, 0.6678, 0.0524], ["Si", 0.3339, 0.0004, 0.0525], ["Si", 0.1667, 0.1658, 0.053], ["Si", 0.3339, 0.5003, 0.0528], ["Si", 0.499, 0.8337, 0.0522], ["Si", 0.5006, 0.3342, 0.0532], ["Si", 0.6675, 0.6675, 0.053], ["Si", 0.8334, 0.9994, 0.0535], ["Si", 0.6664, 0.1673, 0.0536], ["Si", 0.8338, 0.5008, 0.0537], ["Si", 0.0013, 0.8347, 0.0527], ["Si", 0.0005, 0.3333, 0.0545], ["C", 0.1667, 0.5, 0.0665], ["C", 0.3333, 0.8333, 0.0665], ["C", 0.1667, 1.0, 0.0665], ["C", 0.3333, 0.3333, 0.0665], ["C", 0.5, 0.6667, 0.0665], ["C", 0.5, 0.1667, 0.0665], ["C", 0.6667, 0.5, 0.0665], ["C", 0.8333, 0.8333, 0.0665], ["C", 0.6667, 1.0, 0.0665], ["C", 0.8333, 0.3333, 0.0665], ["C", 0.0, 0.6667, 0.0665], ["C", 0.0, 0.1667, 0.0665], ["Si", 0.1667, 0.5, 0.1065], ["Si", 0.3333, 0.8333, 0.1065], ["Si", 0.1667, 1.0, 0.1065], ["Si", 0.3333, 0.3333, 0.1065], ["Si", 0.5, 0.6667, 0.1065], ["Si", 0.5, 0.1667, 0.1065], ["Si", 0.6667, 0.5, 0.1065], ["Si", 0.8333, 0.8333, 0.1065], ["Si", 0.6667, 1.0, 0.1065], ["Si", 0.8333, 0.3333, 0.1065], ["Si", 0.0, 0.6667, 0.1065], ["Si", 0.0, 0.1667, 0.1065], ["C", 0.1667, 0.6667, 0.1199], ["C", 0.3333, 0.0, 0.1199], ["C", 0.1667, 0.1667, 0.1199], ["C", 0.3333, 0.5, 0.1199], ["C", 0.5, 0.8333, 0.1199], ["C", 0.5, 0.3333, 0.1199], ["C", 0.6667, 0.6667, 0.1199], ["C", 0.8333, 0.0, 0.1199], ["C", 0.6667, 0.1667, 0.1199], ["C", 0.8333, 0.5, 0.1199], ["C", 0.0, 0.8333, 0.1199], ["C", 0.0, 0.3333, 0.1199], ["Si", 0.1667, 0.6667, 0.1598], ["Si", 0.3333, 0.0, 0.1598], ["Si", 0.1667, 0.1667, 0.1598], ["Si", 0.3333, 0.5, 0.1598], ["Si", 0.5, 0.8333, 0.1598], ["Si", 0.5, 0.3333, 0.1598], ["Si", 0.6667, 0.6667, 0.1598], ["Si", 0.8333, 0.0, 0.1598], ["Si", 0.6667, 0.1667, 0.1598], ["Si", 0.8333, 0.5, 0.1598], ["Si", 0.0, 0.8333, 0.1598], ["Si", 0.0, 0.3333, 0.1598], ["C", 1.0, 0.5, 0.173], ["C", 0.1667, 0.8333, 0.173], ["C", 0.0, 0.0, 0.173], ["C", 0.1667, 0.3333, 0.173], ["C", 0.3333, 0.6667, 0.173], ["C", 0.3333, 0.1667, 0.173], ["C", 0.5, 0.5, 0.173], ["C", 0.6667, 0.8333, 0.173], ["C", 0.5, 1.0, 0.173], ["C", 0.6667, 0.3333, 0.173], ["C", 0.8333, 0.6667, 0.173], ["C", 0.8333, 0.1667, 0.173], ["Si", 1.0, 0.5, 0.213], ["Si", 0.1667, 0.8333, 0.213], ["Si", 0.0, 0.0, 0.213], ["Si", 0.1667, 0.3333, 0.213], ["Si", 0.3333, 0.6667, 0.213], ["Si", 0.3333, 0.1667, 0.213], ["Si", 0.5, 0.5, 0.213], ["Si", 0.6667, 0.8333, 0.213], ["Si", 0.5, 1.0, 0.213], ["Si", 0.6667, 0.3333, 0.213], ["Si", 0.8333, 0.6667, 0.213], ["Si", 0.8333, 0.1667, 0.213], ["C", 0.1667, 0.6667, 0.2264], ["C", 0.3333, 0.0, 0.2264], ["C", 0.1667, 0.1667, 0.2264], ["C", 0.3333, 0.5, 0.2264], ["C", 0.5, 0.8333, 0.2264], ["C", 0.5, 0.3333, 0.2264], ["C", 0.6667, 0.6667, 0.2264], ["C", 0.8333, 0.0, 0.2264], ["C", 0.6667, 0.1667, 0.2264], ["C", 0.8333, 0.5, 0.2264], ["C", 0.0, 0.8333, 0.2264], ["C", 0.0, 0.3333, 0.2264], ["H", 0.1667, 0.6667, 0.249], ["H", 0.3333, 0.0, 0.249], ["H", 0.1667, 0.1667, 0.249], ["H", 0.3333, 0.5, 0.249], ["H", 0.5, 0.8333, 0.249], ["H", 0.5, 0.3333, 0.249], ["H", 0.6667, 0.6667, 0.249], ["H", 0.8333, 0.0, 0.249], ["H", 0.6667, 0.1667, 0.249], ["H", 0.8333, 0.5, 0.249], ["H", 0.0, 0.8333, 0.249], ["H", 0.0, 0.3333, 0.249], ["Sc", 0.8991, 0.3535, 0.8174], ["O", 0.7119, 0.8631, 0.6745], ["N", 0.0377, 0.8272, 0.6718], ["La", 0.2535, 0.8205, 0.8608], ["La", 0.1946, 0.6958, 0.6477], ["La", 0.6586, 0.0115, 0.6437], ["Sc", 0.8408, 0.4158, 0.8938], ["O", 0.1657, 0.843, 0.6136], ["O", 0.0989, 0.1978, 0.9077], ["O", 0.3597, 0.2366, 0.6796], ["O", 0.5279, 0.7006, 0.806], ["N", 0.6783, 0.4706, 0.6668], ["O", 0.1727, 0.0372, 0.7599], ["O", 0.4089, 0.2767, 0.9145], ["N", 0.0679, 0.2753, 0.7353], ["O", 0.3487, 0.1912, 0.9653], ["La", 0.5826, 0.3456, 0.7089], ["La", 0.1032, 0.3649, 0.8689], ["Sc", 0.3999, 0.7817, 0.7175], ["O", 0.3224, 0.6512, 0.9634], ["O", 0.0574, 0.8219, 0.8358], ["La", 0.0688, 0.6425, 0.9377], ["O", 0.8547, 0.667, 0.9662], ["La", 0.6953, 0.9885, 0.8083], ["O", 0.7214, 0.9826, 0.9087], ["La", 0.9564, 0.8079, 0.7714], ["Sc", 0.8031, 0.4936, 0.6331], ["O", 0.4566, 0.9339, 0.7855], ["La", 0.5112, 0.649, 0.6473], ["O", 0.6452, 0.3183, 0.6145], ["La", 0.2502, 0.414, 0.7], ["O", 0.9588, 0.4828, 0.8576], ["O", 0.0834, 0.421, 0.7953], ["O", 0.5612, 0.4848, 0.8455], ["La", 0.9477, 0.4024, 0.748], ["O", 0.9966, 0.0261, 0.6136], ["Sc", 0.6233, 0.0931, 0.7506], ["O", 0.3314, 0.1612, 0.6142], ["O", 0.3191, 0.621, 0.7464], ["La", 0.7349, 0.7091, 0.9328], ["O", 0.4919, 0.1813, 0.7528], ["O", 0.5292, 0.9351, 0.8544], ["La", 0.9145, 0.1751, 0.9393], ["O", 0.2429, 0.0154, 0.8787], ["Sc", 0.0135, 0.8715, 0.6313], ["La", 0.5587, 0.641, 0.7543], ["La", 0.8018, 0.713, 0.6931], ["O", 0.4999, 0.4776, 0.6148], ["O", 0.2437, 0.2728, 0.8408], ["La", 0.8386, 0.6271, 0.8479], ["O", 0.9827, 0.4587, 0.9681], ["O", 0.6821, 0.3554, 0.966], ["O", 0.4984, 0.0025, 0.6144], ["O", 0.8406, 0.6825, 0.6149], ["La", 0.4813, 0.851, 0.9336], ["O", 0.9911, 0.0084, 0.9635], ["N", 0.7595, 0.2304, 0.7206], ["O", 0.1451, 0.3171, 0.9666], ["O", 0.8285, 0.1659, 0.6136], ["Sc", 0.397, 0.4718, 0.8228], ["O", 0.9318, 0.9914, 0.7998], ["Sc", 0.3162, 0.9725, 0.7628], ["N", 0.8689, 0.1774, 0.8468], ["La", 0.1377, 0.2231, 0.7776], ["La", 0.0243, 0.0166, 0.8475], ["O", 0.9333, 0.8974, 0.7256], ["O", 0.8355, 0.5028, 0.8078], ["Sc", 0.4694, 0.3054, 0.6398], ["La", 0.1788, 0.0105, 0.7025], ["Sc", 0.0171, 0.3053, 0.633], ["O", 0.3264, 0.9226, 0.7216], ["N", 0.3535, 0.6752, 0.6185], ["La", 0.5545, 0.727, 0.8643], ["La", 0.1834, 0.0396, 0.9309], ["O", 0.2663, 0.7473, 0.903], ["Sc", 0.6993, 0.0901, 0.8765], ["O", 0.6677, 0.8432, 0.6146], ["N", 0.7606, 0.2143, 0.7849], ["O", 0.3052, 0.5791, 0.8458], ["Sc", 0.5438, 0.221, 0.94], ["O", 0.7987, 0.8208, 0.8601], ["O", 0.0184, 0.2514, 0.6726], ["O", 0.4036, 0.4089, 0.7834], ["La", 0.283, 0.6735, 0.7923], ["O", 0.1895, 0.3412, 0.6141], ["N", 0.3352, 0.659, 0.6822], ["La", 0.8646, 0.0832, 0.7084], ["O", 0.6691, 0.8394, 0.9646], ["O", 0.9885, 0.3846, 0.9113], ["La", 0.6217, 0.3746, 0.7842], ["O", 0.6087, 0.8963, 0.7362], ["O", 0.8583, 0.6067, 0.9031], ["La", 0.4424, 0.2447, 0.8705], ["O", 0.4948, 0.5178, 0.7124], ["N", 0.6408, 0.2303, 0.8963], ["O", 0.512, 0.6391, 0.9098], ["N", 0.5217, 0.0421, 0.9617], ["O", 0.5237, 0.5195, 0.965], ["N", 0.7326, 0.5572, 0.7498], ["La", 0.3311, 0.432, 0.9351], ["N", 0.9941, 0.4887, 0.6212], ["O", 0.1481, 0.7684, 0.774], ["N", 0.1733, 0.8567, 0.9616]]}, "structure_after_r2scan": {"lattice_angstrom": [[9.228, 5.328, 0.0], [-9.228, 5.328, 0.0], [0.0, 0.0, 47.274]], "sites_fractional": [["Si", 0.0011, 0.4972, 0.5834], ["Si", 0.167, 0.8336, 0.5789], ["Si", 0.999, 0.0084, 0.5789], ["Si", 0.1735, 0.3349, 0.5795], ["Si", 0.3376, 0.6682, 0.5824], ["Si", 0.3295, 0.1616, 0.5791], ["Si", 0.4977, 0.4924, 0.5797], ["Si", 0.6643, 0.8327, 0.5796], ["Si", 0.4966, 0.9978, 0.5797], ["Si", 0.6598, 0.3262, 0.5787], ["Si", 0.832, 0.6686, 0.5791], ["Si", 0.8311, 0.1651, 0.5784], ["C", 0.1659, 0.6641, 0.5681], ["C", 0.332, 0.9978, 0.5658], ["C", 0.1674, 0.1676, 0.5656], ["C", 0.3363, 0.5017, 0.5667], ["C", 0.4993, 0.8333, 0.5664], ["C", 0.4971, 0.3288, 0.5655], ["C", 0.6641, 0.6643, 0.567], ["C", 0.8301, 0.9992, 0.5657], ["C", 0.6648, 0.1645, 0.566], ["C", 0.8323, 0.4982, 0.5684], ["C", 0.999, 0.8361, 0.5667], ["C", 0.0014, 0.333, 0.5675], ["Si", 0.1665, 0.6655, 0.5274], ["Si", 0.3333, 0.9994, 0.5263], ["Si", 0.1669, 0.167, 0.5262], ["Si", 0.3341, 0.5007, 0.5268], ["Si", 0.4994, 0.833, 0.5268], ["Si", 0.4991, 0.3324, 0.5261], ["Si", 0.6656, 0.6661, 0.5267], ["Si", 0.8324, 0.9997, 0.5262], ["Si", 0.666, 0.1658, 0.5263], ["Si", 0.8337, 0.4996, 0.5272], ["Si", 0.9998, 0.8341, 0.5265], ["Si", 0.0006, 0.3339, 0.527], ["C", 0.1667, 0.5, 0.5132], ["C", 0.3333, 0.8333, 0.5132], ["C", 0.1667, 1.0, 0.5132], ["C", 0.3333, 0.3333, 0.5132], ["C", 0.5, 0.6667, 0.5132], ["C", 0.5, 0.1667, 0.5132], ["C", 0.6667, 0.5, 0.5132], ["C", 0.8333, 0.8333, 0.5132], ["C", 0.6667, 1.0, 0.5132], ["C", 0.8333, 0.3333, 0.5132], ["C", 0.0, 0.6667, 0.5132], ["C", 0.0, 0.1667, 0.5132], ["Si", 0.1667, 0.5, 0.4732], ["Si", 0.3333, 0.8333, 0.4732], ["Si", 0.1667, 1.0, 0.4732], ["Si", 0.3333, 0.3333, 0.4732], ["Si", 0.5, 0.6667, 0.4732], ["Si", 0.5, 0.1667, 0.4732], ["Si", 0.6667, 0.5, 0.4732], ["Si", 0.8333, 0.8333, 0.4732], ["Si", 0.6667, 1.0, 0.4732], ["Si", 0.8333, 0.3333, 0.4732], ["Si", 0.0, 0.6667, 0.4732], ["Si", 0.0, 0.1667, 0.4732], ["C", 0.1667, 0.6667, 0.4598], ["C", 0.3333, 0.0, 0.4598], ["C", 0.1667, 0.1667, 0.4598], ["C", 0.3333, 0.5, 0.4598], ["C", 0.5, 0.8333, 0.4598], ["C", 0.5, 0.3333, 0.4598], ["C", 0.6667, 0.6667, 0.4598], ["C", 0.8333, 0.0, 0.4598], ["C", 0.6667, 0.1667, 0.4598], ["C", 0.8333, 0.5, 0.4598], ["C", 0.0, 0.8333, 0.4598], ["C", 0.0, 0.3333, 0.4598], ["Si", 0.1667, 0.6667, 0.4199], ["Si", 0.3333, 0.0, 0.4199], ["Si", 0.1667, 0.1667, 0.4199], ["Si", 0.3333, 0.5, 0.4199], ["Si", 0.5, 0.8333, 0.4199], ["Si", 0.5, 0.3333, 0.4199], ["Si", 0.6667, 0.6667, 0.4199], ["Si", 0.8333, 0.0, 0.4199], ["Si", 0.6667, 0.1667, 0.4199], ["Si", 0.8333, 0.5, 0.4199], ["Si", 0.0, 0.8333, 0.4199], ["Si", 0.0, 0.3333, 0.4199], ["C", 1.0, 0.5, 0.4067], ["C", 0.1667, 0.8333, 0.4067], ["C", 0.0, 0.0, 0.4067], ["C", 0.1667, 0.3333, 0.4067], ["C", 0.3333, 0.6667, 0.4067], ["C", 0.3333, 0.1667, 0.4067], ["C", 0.5, 0.5, 0.4067], ["C", 0.6667, 0.8333, 0.4067], ["C", 0.5, 1.0, 0.4067], ["C", 0.6667, 0.3333, 0.4067], ["C", 0.8333, 0.6667, 0.4067], ["C", 0.8333, 0.1667, 0.4067], ["Si", 1.0, 0.5, 0.3666], ["Si", 0.1667, 0.8333, 0.3666], ["Si", 0.0, 0.0, 0.3666], ["Si", 0.1667, 0.3333, 0.3666], ["Si", 0.3333, 0.6667, 0.3666], ["Si", 0.3333, 0.1667, 0.3666], ["Si", 0.5, 0.5, 0.3666], ["Si", 0.6667, 0.8333, 0.3666], ["Si", 0.5, 1.0, 0.3666], ["Si", 0.6667, 0.3333, 0.3666], ["Si", 0.8333, 0.6667, 0.3666], ["Si", 0.8333, 0.1667, 0.3666], ["C", 0.1667, 0.6667, 0.3533], ["C", 0.3333, 0.0, 0.3533], ["C", 0.1667, 0.1667, 0.3533], ["C", 0.3333, 0.5, 0.3533], ["C", 0.5, 0.8333, 0.3533], ["C", 0.5, 0.3333, 0.3533], ["C", 0.6667, 0.6667, 0.3533], ["C", 0.8333, 0.0, 0.3533], ["C", 0.6667, 0.1667, 0.3533], ["C", 0.8333, 0.5, 0.3533], ["C", 0.0, 0.8333, 0.3533], ["C", 0.0, 0.3333, 0.3533], ["H", 0.1667, 0.6667, 0.3307], ["H", 0.3333, 0.0, 0.3307], ["H", 0.1667, 0.1667, 0.3307], ["H", 0.3333, 0.5, 0.3307], ["H", 0.5, 0.8333, 0.3307], ["H", 0.5, 0.3333, 0.3307], ["H", 0.6667, 0.6667, 0.3307], ["H", 0.8333, 0.0, 0.3307], ["H", 0.6667, 0.1667, 0.3307], ["H", 0.8333, 0.5, 0.3307], ["H", 0.0, 0.8333, 0.3307], ["H", 0.0, 0.3333, 0.3307], ["Si", 0.9961, 0.4943, 0.0015], ["Si", 0.1711, 0.8384, 0.9967], ["Si", 0.0014, 0.9986, 0.9984], ["Si", 0.16, 0.3254, 0.0004], ["Si", 0.327, 0.6595, 0.9986], ["Si", 0.3358, 0.1696, 0.9998], ["Si", 0.506, 0.5029, 0.9998], ["Si", 0.6641, 0.8333, 0.9987], ["Si", 0.5023, 0.0082, 0.9973], ["Si", 0.6717, 0.3416, 0.9999], ["Si", 0.84, 0.6686, 0.9999], ["Si", 0.8325, 0.1683, 0.0093], ["C", 0.1652, 0.6661, 0.0123], ["C", 0.3358, 0.0029, 0.0125], ["C", 0.1658, 0.1636, 0.0131], ["C", 0.3322, 0.4958, 0.0122], ["C", 0.4969, 0.8333, 0.0111], ["C", 0.5025, 0.3357, 0.0133], ["C", 0.6708, 0.6705, 0.0127], ["C", 0.8332, 0.9996, 0.0125], ["C", 0.667, 0.1708, 0.0136], ["C", 0.8348, 0.5021, 0.0144], ["C", 0.0035, 0.8361, 0.0126], ["C", 0.001, 0.3322, 0.0156], ["Si", 0.1665, 0.6677, 0.0524], ["Si", 0.3332, 0.9996, 0.0524], ["Si", 0.167, 0.1654, 0.053], ["Si", 0.3333, 0.499, 0.0526], ["Si", 0.4983, 0.8328, 0.052], ["Si", 0.5004, 0.334, 0.053], ["Si", 0.6671, 0.6671, 0.0528], ["Si", 0.8334, 0.999, 0.0538], ["Si", 0.6655, 0.1674, 0.054], ["Si", 0.8333, 0.501, 0.0535], ["Si", 0.0017, 0.8342, 0.0525], ["Si", 0.001, 0.3339, 0.055], ["C", 0.1667, 0.5, 0.0665], ["C", 0.3333, 0.8333, 0.0665], ["C", 0.1667, 1.0, 0.0665], ["C", 0.3333, 0.3333, 0.0665], ["C", 0.5, 0.6667, 0.0665], ["C", 0.5, 0.1667, 0.0665], ["C", 0.6667, 0.5, 0.0665], ["C", 0.8333, 0.8333, 0.0665], ["C", 0.6667, 1.0, 0.0665], ["C", 0.8333, 0.3333, 0.0665], ["C", 0.0, 0.6667, 0.0665], ["C", 0.0, 0.1667, 0.0665], ["Si", 0.1667, 0.5, 0.1065], ["Si", 0.3333, 0.8333, 0.1065], ["Si", 0.1667, 1.0, 0.1065], ["Si", 0.3333, 0.3333, 0.1065], ["Si", 0.5, 0.6667, 0.1065], ["Si", 0.5, 0.1667, 0.1065], ["Si", 0.6667, 0.5, 0.1065], ["Si", 0.8333, 0.8333, 0.1065], ["Si", 0.6667, 1.0, 0.1065], ["Si", 0.8333, 0.3333, 0.1065], ["Si", 0.0, 0.6667, 0.1065], ["Si", 0.0, 0.1667, 0.1065], ["C", 0.1667, 0.6667, 0.1199], ["C", 0.3333, 0.0, 0.1199], ["C", 0.1667, 0.1667, 0.1199], ["C", 0.3333, 0.5, 0.1199], ["C", 0.5, 0.8333, 0.1199], ["C", 0.5, 0.3333, 0.1199], ["C", 0.6667, 0.6667, 0.1199], ["C", 0.8333, 0.0, 0.1199], ["C", 0.6667, 0.1667, 0.1199], ["C", 0.8333, 0.5, 0.1199], ["C", 0.0, 0.8333, 0.1199], ["C", 0.0, 0.3333, 0.1199], ["Si", 0.1667, 0.6667, 0.1598], ["Si", 0.3333, 0.0, 0.1598], ["Si", 0.1667, 0.1667, 0.1598], ["Si", 0.3333, 0.5, 0.1598], ["Si", 0.5, 0.8333, 0.1598], ["Si", 0.5, 0.3333, 0.1598], ["Si", 0.6667, 0.6667, 0.1598], ["Si", 0.8333, 0.0, 0.1598], ["Si", 0.6667, 0.1667, 0.1598], ["Si", 0.8333, 0.5, 0.1598], ["Si", 0.0, 0.8333, 0.1598], ["Si", 0.0, 0.3333, 0.1598], ["C", 1.0, 0.5, 0.173], ["C", 0.1667, 0.8333, 0.173], ["C", 0.0, 0.0, 0.173], ["C", 0.1667, 0.3333, 0.173], ["C", 0.3333, 0.6667, 0.173], ["C", 0.3333, 0.1667, 0.173], ["C", 0.5, 0.5, 0.173], ["C", 0.6667, 0.8333, 0.173], ["C", 0.5, 1.0, 0.173], ["C", 0.6667, 0.3333, 0.173], ["C", 0.8333, 0.6667, 0.173], ["C", 0.8333, 0.1667, 0.173], ["Si", 1.0, 0.5, 0.213], ["Si", 0.1667, 0.8333, 0.213], ["Si", 0.0, 0.0, 0.213], ["Si", 0.1667, 0.3333, 0.213], ["Si", 0.3333, 0.6667, 0.213], ["Si", 0.3333, 0.1667, 0.213], ["Si", 0.5, 0.5, 0.213], ["Si", 0.6667, 0.8333, 0.213], ["Si", 0.5, 1.0, 0.213], ["Si", 0.6667, 0.3333, 0.213], ["Si", 0.8333, 0.6667, 0.213], ["Si", 0.8333, 0.1667, 0.213], ["C", 0.1667, 0.6667, 0.2264], ["C", 0.3333, 0.0, 0.2264], ["C", 0.1667, 0.1667, 0.2264], ["C", 0.3333, 0.5, 0.2264], ["C", 0.5, 0.8333, 0.2264], ["C", 0.5, 0.3333, 0.2264], ["C", 0.6667, 0.6667, 0.2264], ["C", 0.8333, 0.0, 0.2264], ["C", 0.6667, 0.1667, 0.2264], ["C", 0.8333, 0.5, 0.2264], ["C", 0.0, 0.8333, 0.2264], ["C", 0.0, 0.3333, 0.2264], ["H", 0.1667, 0.6667, 0.249], ["H", 0.3333, 0.0, 0.249], ["H", 0.1667, 0.1667, 0.249], ["H", 0.3333, 0.5, 0.249], ["H", 0.5, 0.8333, 0.249], ["H", 0.5, 0.3333, 0.249], ["H", 0.6667, 0.6667, 0.249], ["H", 0.8333, 0.0, 0.249], ["H", 0.6667, 0.1667, 0.249], ["H", 0.8333, 0.5, 0.249], ["H", 0.0, 0.8333, 0.249], ["H", 0.0, 0.3333, 0.249], ["Sc", 0.8429, 0.3076, 0.8216], ["O", 0.6996, 0.847, 0.6746], ["N", 0.0234, 0.8161, 0.6718], ["La", 0.2189, 0.791, 0.8593], ["La", 0.1901, 0.6903, 0.6476], ["La", 0.6557, 0.0017, 0.6432], ["Sc", 0.8285, 0.3964, 0.8956], ["O", 0.1607, 0.8388, 0.6136], ["O", 0.0363, 0.1185, 0.9037], ["O", 0.3685, 0.1951, 0.6781], ["O", 0.5069, 0.6745, 0.8058], ["N", 0.6771, 0.4602, 0.6672], ["O", 0.1538, 0.0145, 0.7658], ["O", 0.3854, 0.2568, 0.9131], ["N", 0.0409, 0.2492, 0.7389], ["O", 0.3424, 0.1864, 0.965], ["La", 0.5701, 0.3203, 0.7088], ["La", 0.0777, 0.3424, 0.8671], ["Sc", 0.3878, 0.7589, 0.7177], ["O", 0.3143, 0.6381, 0.964], ["O", 0.0106, 0.7843, 0.8361], ["La", 0.0534, 0.6314, 0.9377], ["O", 0.8523, 0.6662, 0.9655], ["La", 0.6613, 0.951, 0.8087], ["O", 0.6841, 0.9509, 0.9074], ["La", 0.9352, 0.7895, 0.7745], ["Sc", 0.8028, 0.4891, 0.6331], ["O", 0.4275, 0.8981, 0.784], ["La", 0.4977, 0.6349, 0.647], ["O", 0.6462, 0.3164, 0.6139], ["La", 0.233, 0.403, 0.7057], ["O", 0.9399, 0.4637, 0.8586], ["O", 0.0347, 0.3964, 0.7983], ["O", 0.5124, 0.4805, 0.8541], ["La", 0.9137, 0.373, 0.7514], ["O", 0.9958, 0.0224, 0.6133], ["Sc", 0.5969, 0.0616, 0.7501], ["O", 0.3285, 0.1573, 0.6133], ["O", 0.3003, 0.591, 0.7449], ["La", 0.7185, 0.6958, 0.9325], ["O", 0.4605, 0.1437, 0.7505], ["O", 0.5003, 0.9181, 0.8531], ["La", 0.8903, 0.1317, 0.9372], ["O", 0.2238, 0.9972, 0.8765], ["Sc", 0.0062, 0.865, 0.631], ["La", 0.5453, 0.6139, 0.7563], ["La", 0.7884, 0.7002, 0.6928], ["O", 0.4987, 0.4711, 0.6146], ["O", 0.2079, 0.2501, 0.8381], ["La", 0.7933, 0.5927, 0.8513], ["O", 0.9797, 0.4568, 0.9684], ["O", 0.677, 0.3525, 0.9656], ["O", 0.4989, 0.0025, 0.6143], ["O", 0.8383, 0.6765, 0.6146], ["La", 0.4566, 0.8382, 0.9352], ["O", 0.9901, 0.0001, 0.9635], ["N", 0.7358, 0.2048, 0.7209], ["O", 0.1289, 0.3032, 0.9664], ["O", 0.8289, 0.1636, 0.6137], ["Sc", 0.3723, 0.4559, 0.8243], ["O", 0.895, 0.9583, 0.8016], ["Sc", 0.2873, 0.9366, 0.7629], ["N", 0.8381, 0.1458, 0.8475], ["La", 0.1019, 0.1927, 0.7825], ["La", 0.9913, 0.9863, 0.8525], ["O", 0.9174, 0.8725, 0.7271], ["O", 0.6765, 0.3546, 0.83], ["Sc", 0.4703, 0.2905, 0.6391], ["La", 0.1665, 0.9907, 0.7032], ["Sc", 0.015, 0.2992, 0.6341], ["O", 0.296, 0.8827, 0.7216], ["N", 0.3511, 0.6745, 0.6184], ["La", 0.5205, 0.7087, 0.8678], ["La", 0.1752, 0.0263, 0.9294], ["O", 0.2497, 0.7309, 0.902], ["Sc", 0.6676, 0.0673, 0.8766], ["O", 0.6654, 0.8355, 0.6144], ["N", 0.7287, 0.1832, 0.7847], ["O", 0.2749, 0.56, 0.8444], ["Sc", 0.5323, 0.2145, 0.9408], ["O", 0.7642, 0.7874, 0.8645], ["O", 0.0122, 0.2394, 0.674], ["O", 0.3729, 0.386, 0.7848], ["La", 0.2518, 0.6358, 0.7915], ["O", 0.1844, 0.3377, 0.6139], ["N", 0.3198, 0.6338, 0.6825], ["La", 0.8521, 0.0672, 0.7095], ["O", 0.6712, 0.8435, 0.964], ["O", 0.9725, 0.3519, 0.9114], ["La", 0.5672, 0.3197, 0.7859], ["O", 0.5935, 0.8703, 0.7366], ["O", 0.841, 0.5883, 0.9033], ["La", 0.4378, 0.2297, 0.8686], ["O", 0.4822, 0.4876, 0.7145], ["N", 0.6252, 0.2167, 0.8974], ["O", 0.4885, 0.627, 0.913], ["N", 0.5243, 0.0427, 0.9619], ["O", 0.5205, 0.514, 0.965], ["N", 0.7171, 0.5247, 0.7588], ["La", 0.3229, 0.4207, 0.9372], ["N", 0.9938, 0.4846, 0.6211], ["O", 0.1174, 0.7328, 0.7743], ["N", 0.1778, 0.8465, 0.9607]]}, "definitions": "The barrier for holes is the channel's valence edge less the insulator's, and that for electrons is the insulator's conduction edge less the channel's. By our own rule, the glass's valence edge passes over one filled level for every 20 anions, which in oxides usually puts it 0.2 to 0.7 eV under the highest, and with nitrogen can put it further. Its conduction edge passes over up to as many empty levels that are spread over fewer than ten atoms.", "run_times": ["r²SCAN and HSE06 on the channel's crystal (8 atoms): 8 s on 16 vCPUs (Intel Xeon).", "melt, quench and vibrations of the glass with PET-MAD, 6 runs (95 atoms): 594 to 1,835 s each on 4 vCPUs (AMD EPYC, Intel Xeon).", "r²SCAN relaxation of the glass in the DFT code, 6 runs (95 atoms): 384 to 1,148 s each on 16 vCPUs (Intel Xeon).", "levels of the glass in the DFT code, once with HSE06 and twice with dielectric-dependent PBE0, 6 runs (95 atoms): 436 to 797 s each on 16 vCPUs (Intel Xeon).", "melt and quench of the insulator on the channel with PET-MAD, 10 runs (271 atoms): 497 to 1,590 s each on 16 vCPUs (AMD EPYC, Intel Xeon).", "r²SCAN relaxation of the stack in the DFT code, 10 runs (367 atoms): 360 to 826 s each on 16 vCPUs (Intel Xeon)."]}